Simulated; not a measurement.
{"formula": "BaPb2(CO3)2F2", "space_group": "R-3m", "property": "orbital make-up of the electronic states", "method": {"name": "r²SCAN+rVV10, with Löwdin's projections of the states", "program": "our DFT code", "known_error": "In our tests on 61 crystals, our DFT code and VASP agreed within 0.05 eV on a centre and 1 point on a share nine times in ten, but another choice of orbitals often changes a share by 10 to 60% of itself, and typically moves a centre by 0.1 eV, or by 0.3 for an early metal's d and 0.7 for a metal's p."}, "notes": ["Our DFT code projects the states on free atoms' orbitals, made orthogonal by Löwdin's method, and our own script averages over energy, so counts and shares are approximate.", "A shell's centre is the mean energy of the middle 80% of its filled states, over all its element's atoms, and its marks are the means around their 10% and 90% points. Its count includes its share of the bonds, so a formally empty shell has one too.", "What a shell has below the lowest energy that is counted, as in the 2s bands of N, O and F, is left out, so its count can be short.", "Energies are from the valence-band top, and states are counted down to −12 eV, or −17 for Ba 5p and Pb 6s. A shell may have gaps between its marks, so its centre is a mean and needn't be a level. Weight in a distant band can pull a mark far out, and the centre too.", "The shares of the highest filled and the lowest empty state are means over any states that are degenerate with them. Those within 0.3 eV can differ, since a flatter band nearby can outweigh that state.", "The rest of the states lies in shells that aren't named, such as most elements' outer s, or in no orbital, as between the atoms. Most metals' empty p shells aren't projected on, so their neighbours' counts and shares take in part of that weight.", "The empty d shell of Ba is projected on for the shares, and not for the counts.", "The d shell of Ba is wide enough to take in part of the neighbours' states, so its weight in the filled states can be too high.", "These states are calculated without spin–orbit coupling, which would split Ba 5p and Pb 6p.", "The remaining notes are on the crystal's structure and ground state.", "The gap in r²SCAN+rVV10 is typically 20 to 30% too narrow, by our tests.", "With spin–orbit coupling a gap in r²SCAN+rVV10 is usually too narrow, so it needn't be nearer the real one than the gap without."], "structure": {"cell": {"a": 5.149, "c": 23.158}, "sites": [["Ba", "3a", 0, 0, 0], ["Pb", "6c", 0, 0, 0.2149], ["C", "6c", 0, 0, 0.4299], ["O", "18h", 0.1442, 0.8558, 0.5691], ["F", "6c", 0, 0, 0.3106]], "relaxed_in": "r²SCAN+rVV10", "starting_structure": "a measured one from the Crystallography Open Database"}, "values": {"filled_shells": {"Ba 5p": {"electrons_per_atom": 6.0, "centre_eV": -10.36, "lower_mark_eV": -10.6, "upper_mark_eV": -9.0}, "Pb 6s": {"electrons_per_atom": 1.9, "centre_eV": -4.82, "lower_mark_eV": -7.7, "upper_mark_eV": -0.4}, "Pb 6p": {"electrons_per_atom": 0.9, "centre_eV": -3.28, "lower_mark_eV": -7.3, "upper_mark_eV": -0.8}, "C 2p": {"electrons_per_atom": 1.4, "centre_eV": -5.84, "lower_mark_eV": -6.6, "upper_mark_eV": -5.1}, "O 2p": {"electrons_per_atom": 4.8, "centre_eV": -3.14, "lower_mark_eV": -7.0, "upper_mark_eV": -0.5}, "F 2p": {"electrons_per_atom": 5.7, "centre_eV": -2.56, "lower_mark_eV": -3.8, "upper_mark_eV": -1.8}}, "shares_within_0.3_eV_of_the_valence_band_top_percent": {"O 2p": 70, "Pb 6s": 21, "Pb 6p": 4, "F 2p": 3, "the rest": 1}, "shares_within_0.3_eV_of_the_conduction_band_bottom_percent": {"Pb 6p": 66, "C 2p": 8, "O 2p": 8, "F 2p": 3, "Pb 6s": 3, "Ba 5d": 1, "the rest": 11}, "shares_of_the_highest_filled_state_percent": {"O 2p": 63, "Pb 6s": 27, "Pb 6p": 4, "F 2p": 4, "the rest": 1}, "shares_of_the_lowest_empty_state_percent": {"Pb 6p": 65, "C 2p": 8, "O 2p": 7, "Pb 6s": 4, "F 2p": 3, "Ba 5d": 2, "the rest": 11}}, "ground_state": {"method": "r²SCAN+rVV10", "program": "our DFT code", "energy_above_hull_meV_per_atom": 0, "magnetic_order": "none"}, "notes_on_the_results": {"notes": ["The highest energy at which Ba 5p holds most of the states is −10.28 eV, and the next band begins 1.20 eV above that."]}, "run_times": {"this_property": ["Our DFT code, r²SCAN+rVV10 single point with density of states, 2 runs (13 atoms, 6×6×6 k-mesh, 13×13×13 k-mesh for the density of states): 16 to 18 s each on 16 vCPUs (AMD EPYC).", "Of these, the runs added for the analysis of the shells (methods run: r²SCAN+rVV10) used 4.3 vCPU-minutes.", "Of these, the runs added for the analysis of the band edges (methods run: r²SCAN+rVV10) used 4.8 vCPU-minutes.", "A calculation may also rest on runs that weren't added for it."]}}